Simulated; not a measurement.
{"material": "amorphous SiO₂/largely crystalline HfO₂ with an oxide layer of 75% P and 25% Dy", "family": "dipole layers between amorphous silica and largely crystalline hafnia", "design": {"dopant": "Dy", "codopant": "P", "share": 75}, "added_cations_1e14_per_cm2": {"Dy": 1.81, "P": 5.44}, "method": "Learned potentials made this structure. NEP89 quenched the two films, and PET-MAD relaxed them, and then, with every mass set to 25 u, melted the middle of the stack at 5000 K, held it at 3200 K for 4.5 ps, cooled it to 1400 K in 9 ps and then to 100 K, and relaxed it. r²SCAN in our DFT code at 500 eV (PAW, Γ point, dipole correction) then relaxed it for up to 12 steps, towards 0.12 eV/Å. Atoms tagged 0 stayed where the potentials put them, and those tagged 2 moved as one body. The undoped stacks' and crystalline oxides' values were calculated beforehand in our DFT code, with the same PAW files. A threshold shift is the vacuum step of a blank, which is the same stack with a layer of HfO₂, less this stack's. The learned potential is poor for open 4f shells, so it melted Y in place of Dy, and only the DFT relaxation tells the two apart. There Dy is trivalent, with its 4f electrons held in the core, so their levels are left out of the gap. In trials with P alone, no chain of bonds joined the silica to the hafnia in 3 of 16 cells. The shift of such a cell is that of two separate faces with the oxide between them, and not of a bonded gate stack.", "check_against_measurements": "This method missed its check: for six elements, differences between mean shifts were 0.32 V off, where 0.25 was allowed and predicting no change gives 0.44. That supports a large change's direction, and not its size. The other quantities are unchecked. Measured with Dy alone, in other stacks: about −0.25 V from a 1 nm cap, of which an unknown share reached the interface (Van Elshocht et al., Journal of Vacuum Science and Technology B 27, 209, 2009). No measured shift was compared for P.", "limits": "There is no silicon channel, gate metal or fixed charge, and the layer was put at the interface by hand. The potentials have no explicit long-range electrostatics. PET-MAD's energies favour large dipoles more than r²SCAN's do, so it probably exaggerates differences between layers. The slab's free faces can set its gap. The melt's height is fixed by an assumed volume for each oxide, which the added thickness mostly repeats.", "note": "This is one small glass. Its step scatters from glass to glass by 0.6 to 1.2 V, depending on the layer, so only the mean of many is a prediction. A state's shares are as our DFT code divides it among the atoms, and another division would give other shares.", "caution": "Some of these results are doubtful; see the notes after them.", "zero_of_the_shifts": "The blank only adds HfO₂ to HfO₂, which should shift nothing, yet its vacuum step lies 0.26 ± 0.05 V from that of the stack with no layer, for an unknown cause. So the zero of these shifts is unsure by about that much, and those from the blank were mostly more negative than the measured ones.", "threshold_shift_of_all_cells_V": {"mean": -0.463, "standard_error": 0.103, "cells": 126, "mean_from_the_stack_with_no_layer": -0.189}, "r2SCAN": {"vacuum_step_hafnia_less_silica_eV": 1.047, "slab_gap_eV": 2.953, "highest_filled_state_shares": {"O": 0.96, "Si": 0.0, "Hf": 0.04, "P": 0.0, "Dy": 0.0}, "lowest_empty_state_shares": {"O": 0.65, "Si": 0.33, "Hf": 0.01, "P": 0.01, "Dy": 0.01}, "threshold_shift_V": -2.691, "largest_force_left_eV_per_angstrom": 0.298, "dopants": {"Dy": {"effective_coordination_number": 4.36, "oxygen_bond_angstrom": 2.201, "share_of_its_oxygens_on_Si": 0.22, "share_of_its_oxygens_on_Hf": 0.22}, "P": {"effective_coordination_number": 3.92, "oxygen_bond_angstrom": 1.535, "share_of_its_oxygens_on_Si": 0.21, "share_of_its_oxygens_on_Hf": 0.58}}, "Si_O_Si_bridges": 44, "oxygens_on_one_Si": 8, "O_O_bonds": 0}, "structure_from_the_learned_potentials": {"cell_angstrom": [10.5, 10.5, 30.0], "elements": "O O O O O O Si Si Si O O O Si O Si Si Si Si O O O O O Si O O O Si O O Si O O O Si O O O Si O O Si O O O O O Si Si O Si O O O O O Si O O Si O Si O Si Si Si O O Si O O O O Hf Hf O Hf Hf O O Hf O O O Hf O O O O O O O Hf O Hf O O O O O Hf Hf O O O Hf Hf Hf O Hf O Hf O O O Hf O Hf O O O O O Hf O O O O O Hf O O Hf O Hf O O O Hf O O Hf Hf O P O O O Dy O O O O O O O O P P O P O P Dy O O O O O P", "tags": "11001100000011010001100001110101101101101100000100001011100001010101011112222112122221212122212121222122211211112112121221211112221211111111221211111111111111111111111111", "positions_angstrom": [[0.151, 5.556, 12.327], [3.033, 5.712, 10.683], [2.245, 6.961, 5.96], [9.739, 0.756, 5.173], [0.983, 1.26, 11.254], [6.317, 10.268, 10.534], [4.377, 3.445, 6.741], [8.325, 4.834, 6.521], [2.793, 5.748, 6.888], [3.972, 4.904, 6.109], [1.731, 2.239, 8.811], [9.006, 8.667, 5.501], [5.421, 1.293, 14.238], [4.27, 0.14, 14.572], [6.05, 4.673, 8.749], [7.209, 0.414, 11.743], [5.438, 9.182, 6.577], [8.047, 7.608, 6.298], [8.058, 1.578, 6.944], [3.116, 2.761, 11.018], [3.729, 8.09, 10.268], [2.16, 9.079, 7.71], [0.265, 2.458, 6.75], [9.608, 6.411, 8.532], [4.755, 3.789, 8.301], [7.102, 3.927, 9.682], [4.45, 5.813, 14.864], [2.87, 9.462, 10.49], [3.973, 8.956, 5.902], [8.465, 4.258, 11.797], [6.451, 1.424, 6.822], [7.582, 1.924, 11.282], [3.185, 4.394, 12.941], [10.213, 9.863, 7.38], [9.864, 4.787, 11.127], [0.464, 3.732, 10.592], [1.187, 9.284, 5.303], [5.474, 6.01, 9.522], [4.116, 3.194, 12.199], [9.506, 5.06, 7.634], [9.495, 5.951, 10.064], [3.184, 5.877, 12.262], [5.422, 9.258, 8.22], [1.712, 4.614, 7.36], [3.032, 2.526, 6.627], [6.487, 8.022, 6.171], [5.645, 2.652, 6.109], [3.961, 6.614, 9.647], [9.346, 2.083, 6.084], [3.34, 6.514, 8.2], [2.411, 8.58, 6.174], [6.914, 4.845, 7.368], [6.249, 0.579, 13.048], [8.411, 7.38, 7.907], [1.284, 9.353, 9.924], [8.55, 10.152, 12.074], [1.559, 2.48, 10.429], [0.404, 7.352, 8.304], [8.251, 6.157, 5.584], [1.647, 2.975, 7.382], [6.047, 0.08, 6.018], [3.531, 9.459, 13.741], [5.942, 1.275, 8.354], [7.162, 3.449, 11.204], [10.173, 9.781, 5.759], [5.368, 0.015, 9.248], [8.738, 3.546, 5.6], [3.814, 0.118, 9.822], [0.667, 8.96, 8.324], [5.62, 3.67, 11.769], [2.923, 9.655, 12.208], [6.349, 1.999, 15.34], [4.986, 1.182, 17.703], [1.965, 4.478, 23.295], [8.962, 4.471, 23.301], [0.213, 0.336, 23.003], [0.218, 7.061, 24.396], [6.836, 8.033, 20.569], [7.428, 1.237, 20.265], [7.216, 5.586, 23.016], [8.869, 5.439, 19.447], [7.216, 0.337, 23.01], [5.468, 5.917, 24.827], [0.198, 3.058, 22.812], [3.714, 1.808, 24.396], [7.646, 4.797, 16.195], [1.963, 0.668, 24.813], [2.183, 9.075, 14.642], [5.462, 3.106, 24.78], [1.937, 7.431, 19.812], [1.973, 8.361, 24.759], [3.732, 8.31, 22.808], [0.21, 1.809, 24.395], [10.345, 6.704, 14.462], [3.723, 7.063, 24.395], [8.383, 0.375, 17.481], [8.969, 8.358, 24.773], [8.792, 4.313, 21.092], [1.969, 5.921, 24.819], [1.957, 3.108, 24.762], [5.469, 9.723, 23.291], [1.776, 6.371, 18.014], [8.965, 0.663, 24.821], [3.718, 0.337, 23.001], [5.473, 8.359, 24.771], [7.24, 3.081, 20.66], [4.498, 9.663, 17.725], [5.468, 4.472, 23.304], [5.151, 6.878, 20.996], [1.553, 0.762, 18.638], [0.086, 1.613, 19.627], [2.94, 4.199, 15.214], [5.46, 0.663, 24.819], [9.104, 9.651, 21.163], [2.475, 10.212, 16.863], [7.212, 1.809, 24.403], [0.248, 9.623, 19.032], [8.964, 9.722, 23.294], [3.885, 3.056, 16.477], [8.971, 5.916, 24.825], [3.722, 3.058, 22.814], [3.612, 8.137, 16.558], [3.72, 5.585, 23.011], [3.694, 8.587, 20.634], [5.521, 9.467, 21.186], [5.58, 4.155, 21.039], [2.027, 5.425, 16.246], [8.956, 3.106, 24.779], [7.21, 3.056, 22.818], [1.967, 9.727, 23.288], [9.098, 7.132, 20.493], [0.215, 5.584, 23.01], [5.139, 5.458, 19.58], [1.144, 8.015, 16.744], [0.284, 8.398, 20.653], [0.004, 5.628, 18.385], [6.335, 9.529, 16.789], [3.265, 10.127, 19.27], [9.067, 0.37, 19.578], [6.991, 6.233, 19.194], [0.212, 8.308, 22.81], [7.221, 7.063, 24.402], [7.644, 2.974, 16.709], [7.222, 8.307, 22.813], [4.272, 2.522, 17.899], [4.595, 8.252, 13.971], [8.516, 8.394, 16.656], [6.643, 6.871, 14.102], [8.367, 6.616, 15.444], [7.997, 3.551, 18.688], [9.388, 2.673, 15.779], [1.294, 3.026, 14.958], [2.984, 2.338, 18.693], [0.753, 1.548, 16.915], [5.328, 3.5, 18.445], [4.717, 6.413, 12.477], [5.038, 8.257, 18.985], [0.498, 6.847, 13.117], [0.275, 1.998, 15.544], [4.342, 2.366, 13.562], [5.151, 6.797, 13.958], [0.206, 8.127, 12.412], [7.725, 9.465, 17.406], [0.08, 10.364, 12.561], [3.416, 5.522, 18.702], [0.119, 0.876, 14.517], [7.679, 9.105, 18.932], [1.924, 9.488, 21.279], [2.103, 6.708, 13.153], [2.281, 8.834, 16.213]]}, "structure_after_r2SCAN": {"cell_angstrom": [10.5, 10.5, 30.0], "elements": "O O O O O O Si Si Si O O O Si O Si Si Si Si O O O O O Si O O O Si O O Si O O O Si O O O Si O O Si O O O O O Si Si O Si O O O O O Si O O Si O Si O Si Si Si O O Si O O O O Hf Hf O Hf Hf O O Hf O O O Hf O O O O O O O Hf O Hf O O O O O Hf Hf O O O Hf Hf Hf O Hf O Hf O O O Hf O Hf O O O O O Hf O O O O O Hf O O Hf O Hf O O O Hf O O Hf Hf O P O O O Dy O O O O O O O O P P O P O P Dy O O O O O P", "tags": "11001100000011010001100001110101101101101100000100001011100001010101011112222112122221212122212121222122211211112112121221211112221211111111221211111111111111111111111111", "positions_angstrom": [[0.171, 5.465, 12.181], [3.088, 5.769, 10.717], [2.245, 6.961, 5.96], [9.739, 0.756, 5.173], [0.952, 1.263, 11.244], [6.246, 10.271, 10.542], [4.377, 3.445, 6.741], [8.325, 4.834, 6.521], [2.793, 5.748, 6.888], [3.972, 4.904, 6.109], [1.731, 2.239, 8.811], [9.006, 8.667, 5.501], [5.178, 1.177, 14.096], [3.904, 0.187, 14.561], [6.05, 4.673, 8.749], [7.061, 0.354, 11.837], [5.438, 9.182, 6.577], [8.047, 7.608, 6.298], [8.058, 1.578, 6.944], [2.953, 2.962, 10.905], [3.727, 8.137, 10.192], [2.16, 9.079, 7.71], [0.265, 2.458, 6.75], [9.608, 6.411, 8.532], [4.755, 3.789, 8.301], [7.043, 3.834, 9.678], [4.156, 5.901, 14.979], [2.844, 9.493, 10.415], [3.973, 8.956, 5.902], [8.354, 4.26, 11.782], [6.451, 1.424, 6.822], [7.214, 1.954, 11.566], [3.162, 4.419, 12.957], [10.213, 9.863, 7.38], [9.738, 4.74, 11.068], [0.247, 3.652, 10.444], [1.187, 9.284, 5.303], [5.493, 6.031, 9.492], [4.006, 3.26, 12.07], [9.506, 5.06, 7.634], [9.383, 5.948, 10.041], [3.163, 5.925, 12.305], [5.422, 9.258, 8.22], [1.712, 4.614, 7.36], [3.032, 2.526, 6.627], [6.487, 8.022, 6.171], [5.645, 2.652, 6.109], [3.98, 6.64, 9.643], [9.346, 2.083, 6.084], [3.34, 6.514, 8.2], [2.411, 8.58, 6.174], [6.914, 4.845, 7.368], [6.104, 0.208, 13.16], [8.411, 7.38, 7.907], [1.254, 9.414, 9.865], [8.49, 10.194, 11.991], [1.446, 2.501, 10.397], [0.404, 7.352, 8.304], [8.251, 6.157, 5.584], [1.647, 2.975, 7.382], [6.047, 0.08, 6.018], [3.252, 9.49, 13.678], [5.942, 1.275, 8.354], [7.007, 3.487, 11.251], [10.173, 9.781, 5.759], [5.342, 0.024, 9.241], [8.738, 3.546, 5.6], [3.776, 0.16, 9.752], [0.667, 8.96, 8.324], [5.466, 3.895, 11.688], [2.859, 9.663, 12.095], [5.973, 2.106, 15.12], [4.399, 1.3, 17.52], [1.202, 4.746, 22.827], [8.199, 4.74, 22.833], [-0.55, 0.604, 22.536], [-0.545, 7.329, 23.929], [6.16, 8.298, 20.186], [6.744, 1.514, 19.96], [6.453, 5.855, 22.548], [8.147, 5.658, 18.947], [6.453, 0.606, 22.542], [4.704, 6.186, 24.36], [-0.566, 3.326, 22.344], [2.951, 2.076, 23.928], [7.405, 4.932, 15.86], [1.2, 0.936, 24.346], [1.726, 9.197, 14.302], [4.699, 3.374, 24.313], [1.142, 7.599, 19.387], [1.21, 8.629, 24.292], [2.969, 8.578, 22.34], [-0.554, 2.078, 23.928], [10.034, 6.886, 14.071], [2.96, 7.331, 23.928], [7.698, 0.708, 17.119], [8.206, 8.627, 24.306], [7.992, 4.585, 20.611], [1.206, 6.19, 24.352], [1.194, 3.376, 24.294], [4.705, 9.991, 22.824], [1.126, 6.694, 17.554], [8.202, 0.931, 24.353], [2.954, 0.606, 22.534], [4.71, 8.628, 24.303], [6.417, 3.368, 20.176], [3.828, 9.809, 17.315], [4.705, 4.74, 22.836], [4.464, 7.161, 20.594], [0.902, 0.968, 18.43], [-0.563, 1.85, 19.362], [2.526, 4.413, 15.115], [4.696, 0.931, 24.351], [8.325, 9.854, 20.702], [1.791, 10.41, 16.464], [6.449, 2.077, 23.935], [-0.484, 9.898, 18.606], [8.201, 9.99, 22.826], [3.411, 3.268, 16.389], [8.208, 6.184, 24.357], [2.959, 3.327, 22.347], [2.597, 8.146, 16.476], [2.957, 5.853, 22.543], [2.985, 8.79, 20.225], [4.787, 9.712, 20.69], [4.821, 4.546, 20.687], [1.306, 5.595, 15.858], [8.192, 3.374, 24.311], [6.447, 3.324, 22.35], [1.203, 9.995, 22.82], [8.402, 7.332, 20.005], [-0.549, 5.852, 22.542], [4.405, 5.764, 19.178], [0.193, 8.341, 16.207], [-0.48, 8.64, 20.219], [-0.888, 6.165, 17.603], [5.684, 9.796, 16.379], [2.62, 10.268, 18.84], [8.355, 0.691, 19.216], [6.296, 6.388, 18.733], [-0.551, 8.577, 22.343], [6.457, 7.331, 23.935], [7.377, 3.094, 16.303], [6.459, 8.576, 22.345], [3.729, 2.643, 17.792], [4.208, 8.286, 14.155], [7.933, 8.769, 16.31], [6.397, 7.065, 14.374], [8.444, 6.788, 15.593], [7.489, 3.648, 18.257], [9.069, 2.804, 15.233], [1.044, 3.088, 14.64], [2.419, 2.476, 18.544], [0.272, 1.874, 16.702], [4.768, 3.594, 18.421], [4.638, 6.531, 12.625], [4.323, 8.351, 18.507], [0.379, 6.855, 12.843], [-0.036, 2.134, 15.23], [4.241, 2.084, 13.098], [4.949, 6.9, 14.155], [0.223, 8.051, 11.964], [7.064, 9.772, 17.021], [0.027, 10.292, 12.468], [2.67, 5.702, 18.261], [-0.08, 0.883, 14.352], [6.95, 9.414, 18.536], [1.185, 9.748, 20.776], [1.973, 6.702, 13.109], [1.471, 9.046, 15.882]]}, "notes_on_the_results": {"known_limit": "Where our DFT code holds a lanthanide's 4f shell in the core, it uses pslibrary's PAW files with an added f projector. That projector was set by agreement with VASP, so a repeat in VASP isn't wholly independent. "}, "run_times": ["melt and quench of 2 cells with the learned potential PET-MAD, 64 runs (170 atoms): 3,767 to 6,128 s each on 4 vCPUs (AMD EPYC).", "r²SCAN relaxation in our DFT code, 128 runs (170 atoms): 126 to 942 s each on 16 vCPUs (AMD EPYC, Intel Xeon).", "HSE06 single point in our DFT code, 4 runs (170 atoms): 458 to 932 s each on 16 vCPUs (AMD EPYC, Intel Xeon)."]}